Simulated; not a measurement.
{"formula": "BeZnSi2P4", "space_group": "I-4", "property": "point defect", "of": {"defect": "Zn vacancy"}, "method": {"name": "DD-RSH-CAM supercell at one k-point, with the atoms held where r²SCAN left them after a search in PBEsol, and corrected for its size", "program": "VASP 6.6.1, with our DFT code for the band gap and the permittivities, and pydefect 0.10.1 for the correction", "known_error": "This sort of defect wasn't checked systematically, but donors' levels deeper than 0.1 eV were 0.4 eV from measured ones on average, and anion vacancies' 0.2 eV."}, "notes": ["Charges from +2 to −2 were calculated, in a supercell of 48 atoms whose images lie 9.8 Å apart. There, at one mean-value k-point, away from Γ, VASP relaxed 17 defect structures with PBEsol, and then, with r²SCAN, the best at each charge that the defect held. A relaxation stops, often at its first step in the second functional, once it is predicted to gain under 4 meV more in the first or 8 meV in the second, and that gain is counted. One that runs out of steps may have up to 50 meV left. The size correction (after Kumagai and Oba) uses a static permittivity of 10.5 to 10.8 by axis.", "At a charge of 0 or above, the vacancy's holes can bond the anions around it in many ways. So further starting structures brought those anions together, or moved one towards the empty site. The most promising new structures, if any, were also relaxed in r²SCAN, and count where it finds them clearly lower. A still lower one isn't ruled out.", "The remaining notes are on the crystal's structure and ground state.", "The gap in r²SCAN is typically 20 to 30% too narrow, by our tests."], "caution": "Some of these results are doubtful; see the notes after them.", "structure": {"cell": {"a": 5.242, "c": 10.356}, "sites": [["Be", "2a", 0, 0, 0], ["Zn", "2c", 0, 0.5, 0.25], ["Si", "2b", 0, 0, 0.5], ["Si", "2d", 0, 0.5, 0.75], ["P", "8g", 0.2372, 0.2519, 0.8803]], "relaxed_in": "r²SCAN", "starting_structure": "a calculated one from the Open Quantum Materials Database"}, "values": {"host_band_gap_eV": 2.01, "stable_charges": [2, -1, -2], "transition_levels": [{"charges": "+2/-1", "above_valence_band_eV": 0.48, "below_conduction_band_eV": 1.53}, {"charges": "-1/-2", "above_valence_band_eV": 1.03, "below_conduction_band_eV": 0.98}]}, "ground_state": {"method": "r²SCAN", "program": "our DFT code", "energy_above_hull_meV_per_atom": 10, "magnetic_order": "none"}, "notes_on_the_results": {"notes": ["VASP then ran DD-RSH-CAM on five of the defect's structures and on the perfect cell, with the atoms held. Those are the states that were stable in r²SCAN or might become so, and the hybrid hasn't tested any other charge. The valence-band top is the perfect cell's highest level, moved by r²SCAN's step from its k-point to the true top, and the gap of 2.0 eV is DD-RSH-CAM's by our DFT code. DD-RSH-CAM's share of exact exchange falls from 100% at short range to 11% at long range, which is the inverse of the crystal's electronic permittivity, and is half way between at 0.4 Å.", "As the Fermi level rises through the gap, the defect's charge goes from +2 to −1, then −2. (+2/−1) lies 0.48 eV above the valence-band top and 1.53 eV below the conduction-band bottom. It takes more than one electron at once (negative U), and there the charge +1 lies 0.29 eV higher and 0 lies 0.11 eV higher. (−1/−2) lies 1.03 eV above the valence-band top and 0.98 eV below the conduction-band bottom.", "Counting from the valence-band top, the study from r²SCAN's energies, in HSE06's gap of 2.0 eV, has (+2/−1) at 0.48 eV; (−1/−2) at 0.74 eV. That puts (+2/−1) 1.49 eV and (−1/−2) 1.23 eV below HSE06's conduction-band bottom. Not all of that study's levels are settled.", "At a charge of −2, its 4 nearest P (at first 2.34 Å away) move about 0.15 Å inwards. At a charge of −1, with one unpaired electron and 57% of the atoms' spin on two P, its 4 nearest P (at first 2.34 Å away) move about 0.1 Å inwards. At a charge of +2, one P atom nearby moves 2.3 Å, into the empty site, and then has 3 P at 2.26 Å.", "At a charge of +2 it has in effect become P on Zn's site beside a vacancy of P. No barrier to that change was calculated, so a plain vacancy may persist, with other levels. Only the nearest neighbours are listed, so longer bonds may be left out."]}, "run_times": {"this_property": ["Our DFT code, r²SCAN DFPT permittivity and Born charges with their ground state (8 atoms, 5×5×5 k-mesh, further k-points of its own for the field's response): 10 s on 16 vCPUs (AMD EPYC).", "Our DFT code, RPA@r²SCAN dielectric matrix at one q-point with its ground state (8 atoms, 9 k-points, 1,277 empty bands, 150 eV screening cutoff): 25 s on 16 vCPUs (AMD EPYC).", "Our DFT code, DD-RSH-CAM single point (8 atoms, 75 k-points): 27 s on 16 vCPUs (AMD EPYC).", "Our DFT code, DD-RSH-CAM's screened stand-in single point with band energies (8 atoms, 75 k-points, bands at 4 k-points): 54 s on 16 vCPUs (AMD EPYC).", "Our DFT code, r²SCAN single point (8 atoms, 75 k-points): 6 s on 4 vCPUs (AMD EPYC).", "Our DFT code, HSE06 single point with band energies (8 atoms, 75 k-points, bands at 4 k-points): 61 s on 16 vCPUs (AMD EPYC).", "Our DFT code, r²SCAN single point with band energies (8 atoms, 128 k-points, bands at 4 k-points): 9 s on 4 vCPUs (AMD EPYC).", "Our DFT code, r²SCAN DFPT Γ-point phonons, permittivity and Born charges with their ground state (8 atoms, 5×5×5 k-mesh, further k-points of its own for the field's response): 15 s on 16 vCPUs (AMD EPYC).", "pydefect, finite-size charge corrections, 21 runs: 2 to 3 s each on 4 vCPUs (AMD EPYC), summing to 54 s.", "Its runs, timed or not, include those on the perfect crystal, and the semilocal search for the defect's structures."]}}